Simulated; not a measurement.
{"formula": "ZrS2", "space_group": "P2_1/m", "property": "effective masses", "method": {"name": "r²SCAN without spin–orbit coupling or phonons, as the bare bands' conductivity masses, averaged over each edge's carriers at 300 K", "program": "The DFT code and BoltzTraP2 26.3.1", "known_error": "In our tests against HSE06 with spin–orbit coupling, r²SCAN's mean masses were 8% off for the electrons of 12 semiconductors and 13% off for the holes of nine, which were mostly too light."}, "notes": ["A carrier's mass is the harmonic mean over directions.", "The distance to the next band is the least at one k-point, among the states within 0.1 eV of the edge.", "Coordinates of k are in the reciprocal axes of the conventional cell.", "The remaining notes are on the crystal's structure and ground state.", "The gap in r²SCAN is typically 20 to 30% too narrow, by our tests."], "structure": {"cell": {"a": 5.102, "b": 3.85, "c": 6.597, "beta": 107.95}, "sites": [["Zr", "2e", 0.1395, 0.25, 0.2739], ["S", "2e", 0.725, 0.25, 0.4319], ["S", "2e", 0.7326, 0.25, 0.9337]], "relaxed_in": "r²SCAN", "starting_structure": "a calculated one from the Alexandria database"}, "values": {"electron_mass_mₑ": 0.51, "electron_masses_by_direction_mₑ": {"at 4° from c": 0.22, "at 4° from the normal to the bc plane": 1.4, "along b": 1.5}, "electron_density_of_states_mass_mₑ": 0.74, "effective_density_of_conduction_states_at_300_K_per_cm3": 1.6e+19, "conduction_bottom_at": "zone-boundary point k = (0.5, 0, 0)", "distance_to_the_next_conduction_band_eV": 0.41, "hole_mass_mₑ": 0.73, "hole_masses_by_direction_mₑ": {"at 3° from the normal to the ab plane": 0.56, "along b": 0.7, "at 3° from a": 1.1}, "hole_density_of_states_mass_mₑ": 1.4, "effective_density_of_valence_states_at_300_K_per_cm3": 4e+19, "valence_top_at": "Γ", "distance_to_the_next_valence_band_eV": 0.37}, "ground_state": {"method": "r²SCAN", "program": "dft", "energy_above_hull_meV_per_atom": 27, "magnetic_order": "none"}, "notes_on_the_results": {"notes": ["The remaining notes are on the crystal's structure and ground state.", "The crystal lies 27 meV per atom above another structure of this formula, one from the Materials Project in space group P-3m1."]}, "run_times": {"this_property": ["r²SCAN single point with band energies, 3 runs (6 atoms, 72 k-points): from 8 s (bands at 124 k-points) to 10 s (bands at 258 k-points) on 4 vCPUs (AMD EPYC), summing to 28 s.", "r²SCAN single point with band energies, 2 runs (6 atoms, 72 k-points, bands at 320 k-points): 4 to 6 s each on 16 vCPUs (AMD EPYC).", "BoltzTraP2, band interpolation and Boltzmann transport (6 atoms, 4 bands, 632 irreducible k-points): 12 s on 4 vCPUs (Intel Xeon).", "Together these used 5.3 vCPU-minutes."]}}